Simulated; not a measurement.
{"material": "amorphous SiO₂/largely crystalline HfO₂ with an oxide layer of 75% Pb and 25% V", "family": "dipole layers between amorphous silica and largely crystalline hafnia", "design": {"dopant": "Pb", "codopant": "V", "share": 25}, "added_cations_1e14_per_cm2": {"Pb": 5.44, "V": 1.81}, "method": "Learned potentials made this structure. NEP89 quenched the two films, and PET-MAD relaxed them, and then, with every mass set to 25 u, melted the middle of the stack at 5000 K, held it at 3200 K for 4.5 ps, cooled it to 1400 K in 9 ps and then to 100 K, and relaxed it. r²SCAN at 500 eV (PAW, Γ point, dipole correction) then relaxed it for up to 12 steps, towards 0.12 eV/Å. Atoms tagged 0 stayed where the potentials put them, and those tagged 2 moved as one body. The undoped stacks' and crystalline oxides' values were calculated beforehand in the DFT code, with the same PAW files. A threshold shift is the vacuum step of a blank, which is the same stack with a layer of HfO₂, less this stack's.", "check_against_measurements": "This method missed its check: for six elements, differences between mean shifts were 0.32 V off, where 0.25 was allowed and predicting no change gives 0.44. That supports a large change's direction, and not its size. The other quantities are unchecked. No measured shift was compared for Pb. No measured shift was compared for V.", "limits": "There is no silicon channel, gate metal or fixed charge, and the layer was put at the interface by hand. The potentials have no explicit long-range electrostatics. PET-MAD's energies favour large dipoles more than r²SCAN's do, so it probably exaggerates differences between layers. The slab's free faces can set its gap. The melt's height is fixed by an assumed volume for each oxide, which the added thickness mostly repeats.", "note": "This is one small glass. Its step scatters from glass to glass by 0.6 to 1.2 V, depending on the layer, so only the mean of many is a prediction. A state's shares are as the DFT code divides it among the atoms, and another division would give other shares.", "zero_of_the_shifts": "The blank only adds HfO₂ to HfO₂, which should shift nothing, yet its vacuum step lies 0.26 ± 0.05 V from that of the stack with no layer, for an unknown cause. So the zero of these shifts is unsure by about that much, and those from the blank were mostly more negative than the measured ones.", "threshold_shift_of_all_cells_V": {"mean": -0.784, "standard_error": 0.07, "cells": 127, "mean_from_the_stack_with_no_layer": -0.523}, "r2SCAN": {"vacuum_step_hafnia_less_silica_eV": -1.699, "slab_gap_eV": 2.261, "highest_filled_state_shares": {"O": 0.9, "Si": 0.0, "Hf": 0.05, "Pb": 0.05, "V": 0.0}, "lowest_empty_state_shares": {"O": 0.27, "Si": 0.0, "Hf": 0.04, "Pb": 0.01, "V": 0.68}, "threshold_shift_V": 0.076, "largest_force_left_eV_per_angstrom": 0.088, "dopants": {"Pb": {"effective_coordination_number": 3.43, "oxygen_bond_angstrom": 2.334, "share_of_its_oxygens_on_Si": 0.5, "share_of_its_oxygens_on_Hf": 0.38}, "V": {"effective_coordination_number": 3.62, "oxygen_bond_angstrom": 1.711, "share_of_its_oxygens_on_Si": 0.25, "share_of_its_oxygens_on_Hf": 0.38}}, "Si_O_Si_bridges": 42, "oxygens_on_one_Si": 12, "O_O_bonds": 0}, "structure_from_the_learned_potentials": {"cell_angstrom": [10.5, 10.5, 30.0], "elements": "O Si O Si O O O Si Si Si Si O O O O O O O Si O O O O O O O O Si Si O O O Si Si Si Si O O O O O Si O Si Si O O Si O O O Si Si Si O O Si O O O O O O O O O O Si Si O O Si O O O O Hf O Hf O Hf O O O O O O O Hf O O O O Hf O Hf Hf Hf Hf Hf O O O O O O O O Hf Hf O O O O O O O O Hf Hf O O Hf O Hf O O Hf O Hf O Hf O O Hf O Hf O Hf Hf O Hf O O Pb Pb O O O V Pb O O O O O O Pb O Pb V Pb O", "tags": "1110001101110111100011001101110100101100111100011110000000010000010000011221121111111212211212212211222212111121112221121222222221121121221211221111111111111111111", "positions_angstrom": [[3.348, 7.16, 15.903], [4.731, 10.43, 13.123], [6.25, 2.839, 9.588], [8.991, 2.382, 6.536], [5.299, 9.043, 7.436], [9.316, 6.219, 5.45], [5.539, 4.502, 18.966], [9.547, 1.892, 11.379], [4.609, 7.704, 8.019], [2.21, 3.749, 16.736], [5.895, 4.277, 10.286], [2.196, 9.769, 10.286], [9.418, 9.768, 7.798], [8.786, 2.201, 12.747], [7.097, 5.347, 9.962], [2.496, 4.595, 18.1], [1.86, 4.472, 9.867], [3.86, 3.095, 8.324], [1.38, 1.75, 6.896], [6.755, 5.609, 5.443], [2.904, 1.81, 10.781], [4.316, 7.963, 9.625], [10.026, 8.776, 5.45], [5.055, 3.831, 6.184], [4.447, 4.933, 9.799], [8.442, 1.464, 10.262], [8.08, 2.36, 7.89], [3.363, 8.693, 10.765], [0.411, 4.72, 10.576], [0.674, 5.727, 11.834], [10.437, 7.407, 7.648], [5.707, 3.917, 11.864], [5.292, 5.45, 6.117], [2.692, 6.386, 6.468], [2.603, 0.774, 9.635], [8.342, 5.941, 9.076], [1.616, 6.718, 13.989], [9.755, 5.478, 9.735], [0.071, 2.704, 6.809], [8.96, 0.892, 5.832], [0.658, 3.093, 16.72], [10.226, 9.467, 11.432], [10.412, 3.224, 10.976], [1.338, 7.09, 12.444], [9.948, 10.167, 6.3], [8.339, 5.241, 7.636], [8.464, 3.611, 5.618], [7.324, 1.711, 9.132], [0.043, 0.57, 11.488], [2.639, 7.446, 11.539], [4.143, 1.401, 13.409], [4.161, 2.634, 6.802], [5.199, 0.071, 7.951], [8.218, 5.172, 6.016], [0.951, 0.298, 6.297], [2.693, 2.35, 6.13], [10.4, 7.28, 6.017], [2.547, 5.174, 7.561], [3.906, 0.121, 8.929], [10.347, 8.738, 9.998], [8.208, 7.57, 8.917], [5.4, 6.366, 7.484], [3.919, 6.022, 5.433], [6.625, 0.3, 8.658], [1.715, 1.569, 8.459], [4.234, 9.495, 11.897], [4.995, 1.237, 6.824], [9.597, 8.398, 8.648], [3.162, 4.442, 8.888], [3.12, 7.67, 7.362], [1.366, 6.71, 5.616], [2.074, 6.27, 15.471], [8.413, 10.166, 14.535], [1.749, 9.703, 24.562], [1.75, 6.205, 24.567], [10.105, 9.714, 20.694], [9.467, 4.53, 20.514], [1.747, 2.703, 24.563], [6.457, 6.401, 19.327], [5.087, 7.914, 18.899], [6.402, 2.577, 19.098], [2.329, 0.538, 18.901], [5.501, 2.763, 20.924], [2.701, 9.597, 20.953], [6.248, 9.69, 17.032], [4.154, 4.455, 22.553], [2.325, 7.906, 18.793], [9.404, 4.461, 22.552], [2.9, 7.954, 24.138], [5.217, 9.734, 20.828], [8.275, 3.268, 19.512], [9.407, 7.953, 22.554], [2.775, 6.005, 20.362], [2.896, 0.954, 24.135], [6.675, 0.956, 22.75], [3.606, 0.818, 20.444], [0.314, 9.703, 23.033], [5.565, 6.205, 23.037], [9.208, 3.289, 17.549], [1.353, 6.171, 18.813], [9.401, 0.96, 22.55], [1.429, 4.455, 22.748], [9.44, 9.707, 24.501], [9.438, 2.708, 24.503], [10.002, 7.361, 18.494], [9.442, 6.205, 24.509], [6.338, 0.306, 12.773], [2.972, 2.306, 16.706], [9.337, 7.832, 20.356], [3.982, 4.348, 20.438], [6.679, 4.456, 22.747], [4.722, 9.687, 14.581], [10.003, 1.46, 18.373], [9.036, 7.509, 15.772], [4.15, 0.955, 22.553], [7.001, 6.205, 24.566], [4.191, 9.706, 24.511], [0.939, 6.396, 16.658], [1.329, 1.206, 17.452], [8.146, 0.956, 24.135], [8.087, 6.03, 20.494], [4.191, 6.202, 24.506], [8.15, 7.954, 24.137], [1.434, 7.954, 22.747], [2.897, 4.453, 24.137], [6.998, 2.707, 24.564], [6.681, 7.954, 22.749], [5.561, 2.706, 23.037], [7.0, 9.704, 24.564], [6.237, 9.745, 19.063], [7.586, 8.352, 19.592], [5.562, 9.704, 23.038], [10.196, 4.747, 18.638], [7.659, 6.302, 17.668], [0.311, 2.705, 23.034], [2.916, 2.732, 20.471], [8.148, 4.456, 24.136], [1.425, 0.954, 22.746], [9.418, 1.054, 20.328], [0.313, 6.206, 23.037], [7.544, 0.757, 19.705], [3.664, 7.955, 20.465], [4.156, 7.96, 22.556], [4.188, 2.704, 24.505], [2.971, 9.056, 17.046], [6.856, 2.745, 13.441], [8.633, 9.365, 11.781], [10.425, 2.719, 20.94], [9.13, 4.814, 16.184], [9.247, 6.368, 16.94], [5.763, 7.85, 15.525], [7.344, 2.549, 17.226], [0.186, 6.239, 20.811], [0.462, 8.469, 12.477], [6.887, 8.177, 13.482], [0.894, 10.116, 16.414], [5.052, 1.033, 18.788], [9.124, 9.657, 16.629], [5.267, 6.251, 20.961], [3.263, 3.155, 12.378], [7.626, 9.608, 13.17], [5.226, 1.083, 16.127], [2.479, 4.667, 15.423]]}, "structure_after_r2SCAN": {"cell_angstrom": [10.5, 10.5, 30.0], "elements": "O Si O Si O O O Si Si Si Si O O O O O O O Si O O O O O O O O Si Si O O O Si Si Si Si O O O O O Si O Si Si O O Si O O O Si Si Si O O Si O O O O O O O O O O Si Si O O Si O O O O Hf O Hf O Hf O O O O O O O Hf O O O O Hf O Hf Hf Hf Hf Hf O O O O O O O O Hf Hf O O O O O O O O Hf Hf O O Hf O Hf O O Hf O Hf O Hf O O Hf O Hf O Hf Hf O Hf O O Pb Pb O O O V Pb O O O O O O Pb O Pb V Pb O", "tags": "1110001101110111100011001101110100101100111100011110000000010000010000011221121111111212211212212211222212111121112221121222222221121121221211221111111111111111111", "positions_angstrom": [[3.19, 6.936, 15.962], [4.721, 10.397, 13.097], [6.233, 2.838, 9.571], [8.991, 2.382, 6.536], [5.299, 9.043, 7.436], [9.316, 6.219, 5.45], [5.301, 4.319, 18.845], [9.538, 1.909, 11.389], [4.609, 7.704, 8.019], [1.981, 3.575, 16.613], [5.896, 4.272, 10.283], [2.202, 9.77, 10.294], [9.418, 9.768, 7.798], [8.8, 2.173, 12.78], [7.1, 5.339, 9.962], [2.251, 4.403, 17.994], [1.853, 4.454, 9.856], [3.86, 3.095, 8.324], [1.38, 1.75, 6.896], [6.755, 5.609, 5.443], [2.913, 1.815, 10.771], [4.313, 7.942, 9.62], [10.026, 8.776, 5.45], [5.055, 3.831, 6.184], [4.444, 4.929, 9.805], [8.418, 1.499, 10.282], [8.08, 2.36, 7.89], [3.387, 8.704, 10.753], [0.41, 4.729, 10.564], [0.692, 5.775, 11.78], [10.437, 7.407, 7.648], [5.716, 3.906, 11.86], [5.292, 5.45, 6.117], [2.692, 6.386, 6.468], [2.604, 0.774, 9.631], [8.342, 5.941, 9.076], [1.537, 6.702, 13.974], [9.757, 5.479, 9.719], [0.071, 2.704, 6.809], [8.96, 0.892, 5.832], [0.436, 2.925, 16.608], [10.231, 9.493, 11.423], [10.392, 3.254, 11.007], [1.341, 7.118, 12.431], [9.948, 10.167, 6.3], [8.339, 5.241, 7.636], [8.464, 3.611, 5.618], [7.319, 1.716, 9.13], [0.048, 0.595, 11.452], [2.689, 7.489, 11.603], [4.103, 1.356, 13.393], [4.161, 2.634, 6.802], [5.199, 0.071, 7.951], [8.218, 5.172, 6.016], [0.951, 0.298, 6.297], [2.693, 2.35, 6.13], [10.4, 7.28, 6.017], [2.547, 5.174, 7.561], [3.906, 0.121, 8.929], [10.34, 8.736, 10.003], [8.208, 7.57, 8.917], [5.4, 6.366, 7.484], [3.919, 6.022, 5.433], [6.625, 0.3, 8.658], [1.715, 1.569, 8.459], [4.345, 9.533, 11.784], [4.995, 1.237, 6.824], [9.597, 8.398, 8.648], [3.162, 4.442, 8.888], [3.12, 7.67, 7.362], [1.366, 6.71, 5.616], [1.908, 6.124, 15.429], [8.518, 10.154, 14.581], [1.469, 9.521, 24.43], [1.47, 6.023, 24.434], [9.834, 9.529, 20.557], [9.206, 4.351, 20.377], [1.467, 2.521, 24.43], [6.196, 6.232, 19.189], [4.83, 7.756, 18.755], [6.165, 2.401, 18.976], [2.099, 0.408, 18.769], [5.243, 2.573, 20.791], [2.455, 9.439, 20.817], [6.137, 9.533, 16.91], [3.874, 4.273, 22.421], [2.044, 7.746, 18.693], [9.123, 4.279, 22.419], [2.62, 7.772, 24.006], [4.964, 9.55, 20.698], [8.044, 3.054, 19.387], [9.127, 7.771, 22.421], [2.521, 5.826, 20.239], [2.616, 0.772, 24.003], [6.395, 0.774, 22.617], [3.376, 0.66, 20.312], [0.034, 9.521, 22.901], [5.284, 6.023, 22.905], [8.979, 3.081, 17.415], [1.106, 5.998, 18.696], [9.12, 0.778, 22.418], [1.149, 4.273, 22.616], [9.16, 9.525, 24.369], [9.158, 2.526, 24.37], [9.744, 7.174, 18.372], [9.162, 6.023, 24.376], [6.352, 0.313, 12.934], [2.753, 2.14, 16.553], [9.07, 7.642, 20.227], [3.726, 4.179, 20.296], [6.399, 4.274, 22.615], [4.565, 9.561, 14.488], [9.767, 1.24, 18.211], [8.811, 7.272, 15.664], [3.87, 0.773, 22.42], [6.721, 6.023, 24.433], [3.911, 9.524, 24.378], [0.712, 6.212, 16.556], [1.122, 1.028, 17.294], [7.866, 0.774, 24.002], [7.821, 5.838, 20.36], [3.911, 6.02, 24.374], [7.87, 7.772, 24.004], [1.154, 7.772, 22.614], [2.616, 4.271, 24.004], [6.718, 2.525, 24.431], [6.401, 7.772, 22.616], [5.28, 2.524, 22.904], [6.72, 9.522, 24.431], [6.005, 9.569, 18.931], [7.329, 8.159, 19.465], [5.282, 9.522, 22.905], [9.925, 4.574, 18.487], [7.414, 6.069, 17.546], [0.031, 2.523, 22.901], [2.668, 2.564, 20.373], [7.868, 4.274, 24.004], [1.145, 0.772, 22.614], [9.18, 0.876, 20.185], [0.033, 6.024, 22.905], [7.305, 0.569, 19.594], [3.409, 7.793, 20.335], [3.876, 7.778, 22.423], [3.908, 2.522, 24.373], [2.821, 8.882, 16.976], [6.878, 2.776, 13.473], [8.646, 9.403, 11.815], [10.167, 2.54, 20.81], [8.896, 4.588, 16.03], [9.008, 6.123, 16.821], [5.64, 7.739, 15.436], [7.1, 2.375, 17.106], [-0.074, 6.048, 20.68], [0.485, 8.508, 12.467], [6.946, 8.202, 13.557], [0.769, 9.91, 16.285], [4.824, 0.852, 18.654], [9.053, 9.38, 16.656], [5.011, 6.076, 20.824], [3.284, 3.154, 12.368], [7.679, 9.63, 13.237], [5.04, 0.966, 16.021], [2.262, 4.512, 15.314]]}, "run_times": ["melt and quench of 2 cells with the learned potential PET-MAD, 64 runs (163 atoms): 3,244 to 5,828 s each on 4 vCPUs (AMD EPYC, Intel Xeon).", "r²SCAN relaxation, 127 runs (163 atoms): 108 to 819 s each on 16 vCPUs (AMD EPYC, Intel Xeon).", "HSE06 single point, 4 runs (163 atoms): 756 to 891 s each on 16 vCPUs (AMD EPYC)."]}